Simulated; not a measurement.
{"molecule": "SiH2Cl2", "what": "The cross section and rate for the ionisation of dichlorosilane (DCS) by electrons, with its polarisability, in the gas", "formula": "H2Cl2Si", "about": "Each species is calculated as one molecule in vacuum, in its lowest form found. Molecules are chosen to fill series, and some have never been made.", "series": ["The ions of MH2Cl2, in the gas", "The ions of SiCl2X2, in the gas", "The ions of SiH2X2, in the gas", "The ions of SiHₙCl2, in the gas", "The ions of SiH₄₋ₙClₙ, in the gas", "The ions of SiH2Clₙ, in the gas"], "method": {"structure": "The lowest form found of the neutral, a singlet, from starts that the learned potential OrbMol-v2 proposed. It was relaxed in ωB97X-D3(BJ), in PySCF.", "cross_section": "The binary-encounter-Bethe (BEB) model of Kim and Rudd (Phys. Rev. A 50, 3954), a formula with no fitted constant, on the binding and kinetic energies of Hartree–Fock orbitals from PySCF 2.15.1. Those are in def2-TZVP. The level with the largest share (96%) of the orbital that ωB97X-D3(BJ)'s ion lacks is moved to ωB97M-V's vertical ionisation energy, as is any that lies above that, and the others keep Hartree–Fock's energies, which are often too deep. The rates depend strongly on those levels, so they're rougher than the peak. It's the total over all the ions that a collision gives, but leaves out excitation followed by autoionisation. Orbitals of like energies are listed together. Atoms beyond Ne have that basis uncontracted, and SBKJC core potentials, after Huo and Kim (Chem. Phys. Lett. 319, 576). Ionisation from those cores is left out.", "on_G₀W₀'s_levels": "The same sum, on ωB97X-D3(BJ)'s orbitals in that basis, with their binding energies from PySCF's G₀W₀ (density-fitted, by analytic continuation), and with no level moved. Each estimates a band of the photoelectron spectrum, without spin–orbit coupling, though beyond about 20 eV a real band often breaks up into satellites. Levels that DFT puts deeper than 40 eV only keep DFT's energies, and are marked so. A level's make-up is Löwdin's, in the free atoms' orbitals.", "dipole_and_polarisability": "ωB97M-V without its VV10 term, in PySCF, with all electrons in x2c-TZVPPall and diffuse functions. The polarisability is the electronic part alone, from the dipole in small static fields."}, "checks_against_measurements": ["On 13 measured peak cross sections of main-group molecules (etchants, CO2 and halides of Si, Ga, Ge and Sn), BEB on Hartree–Fock's levels is off by a mean of 1.54 Å² (20.6%), and it misses the limits that were set beforehand (20% in values, 50% in their differences, and 85% of those with the right sign). Its mean signed error is -9.8%, and its largest is 3.71 Å². Its differences between related molecules are 38% off, and 10 of the 11 that are clearly not zero have the right sign. On those 13, BEB on G₀W₀'s levels is off by 22.7%, and misses the limits too. On 7 more (alcohols, oxides of nitrogen and C2H2), which are too few to judge, the two are off by 12.5% and 20.6%, or 16.1% and 19.5% with a rough value for SiMe4.", "The rates, and the cross sections away from the peak, aren't checked.", "On 240 measured photoelectron bands up to 20 eV, of 50 small closed-shell molecules with no metal (matched in order), G₀W₀ is off by a mean of 0.24 eV (1.6%) and at most 1.0 eV, which passes the limit of 3% that was set beforehand. On 58 measured first bands of closed shells, many with heavy atoms, G₀W₀ is off by a mean of 0.15 eV (1.3%) and at most 0.5 eV, which passes the limit of 3% that was set beforehand. Radicals' aren't checked.", "On 16 measured polarisabilities (of hydrides, halides, three metallocenes and OsO4), ωB97M-V is off by a mean of 0.31 Å³ (3.6%), which passes the limit of 6% that was set beforehand, as do its trends. Its mean signed error is -2.2%, and its largest is 0.93 Å³. Its differences between related molecules are 11% off, and 23 of the 23 that are clearly not zero have the right sign."], "vertical_ionisation_energy_eV": {"ωB97M-V": 11.6, "PBE0-D3(BJ)": 11.28, "r²SCAN-D4": 11.05, "B2GP-PLYP-D3(BJ)": 11.58, "CCSD(T)": 11.8}, "Hartree–Fock_orbitals_[binding_eV,kinetic_eV,electrons]": [[12.4, 22.0, 2, "moved to the ionisation energy"], [12.7, 24.3, 2], [13.2, 22.9, 4], [15.2, 18.9, 2], [15.2, 22.6, 2], [15.3, 15.6, 2], [19.9, 13.2, 2], [29.9, 14.9, 2], [30.7, 13.1, 2]], "BEB_cross_section_Å²": {"12 eV": 0.0441, "15 eV": 0.878, "20 eV": 3.3, "30 eV": 6.64, "50 eV": 9.2, "70 eV": 9.6, "100 eV": 9.17, "200 eV": 7.03, "500 eV": 4.0, "1000 eV": 2.39}, "its_peak": {"eV": 69, "Å²": 9.6}, "BEB_rate_coefficient_for_Maxwellian_electrons_m³_per_s": {"kT = 2 eV": {"value": 1.2e-16, "with_the_methods'_highest_and_lowest_ionisation_energies": [1.2e-16, 1.4e-16]}, "kT = 3 eV": {"value": 1.4e-15, "with_the_methods'_highest_and_lowest_ionisation_energies": [1.3e-15, 1.5e-15]}, "kT = 5 eV": {"value": 1.1e-14, "with_the_methods'_highest_and_lowest_ionisation_energies": [1.1e-14, 1.2e-14]}, "kT = 10 eV": {"value": 6.4e-14, "with_the_methods'_highest_and_lowest_ionisation_energies": [6.3e-14, 6.6e-14]}}, "on_G₀W₀'s_levels": {"G₀W₀_levels_[binding_eV,kinetic_eV,electrons,make-up]": [[11.9, 22.2, 2, "63% Cl 3p, 31% H 1s"], [12.2, 24.6, 2, "99% Cl 3p"], [12.6, 23.1, 4, "92% Cl 3p"], [14.5, 18.7, 2, "56% Cl 3p, 21% Si 3p"], [14.5, 22.6, 2, "82% Cl 3p"], [14.6, 15.5, 2, "37% Si 3p, 30% Cl 3p"], [18.6, 13.4, 2, "34% Si 3s, 26% Cl 3p"], [25.5, 15.0, 2, "86% Cl 3s"], [26.1, 13.0, 2, "78% Cl 3s"]], "BEB_cross_section_Å²": {"12 eV": 0.00779, "15 eV": 1.12, "20 eV": 3.8, "30 eV": 7.41, "50 eV": 10.1, "70 eV": 10.4, "100 eV": 9.89, "200 eV": 7.52, "500 eV": 4.25, "1000 eV": 2.53}, "its_peak": {"eV": 67, "Å²": 10.4}, "BEB_rate_coefficient_for_Maxwellian_electrons_m³_per_s": {"kT = 2 eV": 1.5e-16, "kT = 3 eV": 1.6e-15, "kT = 5 eV": 1.3e-14, "kT = 10 eV": 7.2e-14}, "agreement": "Its first level, at 11.92 eV, is 3% above ωB97M-V's vertical ionisation energy. Its peak is 9% above that on Hartree–Fock's levels, and its rate at kT = 3 eV is 17% above theirs."}, "in_ωB97M-V": {"dipole_moment_D": 1.17, "mean_polarisability_Å³": 8.01}, "atoms_in_ωB97X-D3(BJ)_Å": "Si 0.000 0.000 0.000; H 1.048 -0.834 -0.609; H 0.406 1.407 0.144; Cl -0.431 -0.745 1.848; Cl -1.661 -0.080 -1.179", "run_times": ["ωB97X-D3(BJ) relaxations of a neutral species, with its vibrations, and its single points in four functionals and with spin–orbit coupling, and its ions at that structure, its Hartree–Fock orbitals and its dipole in small fields, in PySCF (5 atoms): 85 s on 4 vCPUs (Intel Xeon).", "ωB97X-D3(BJ) single points of a neutral and its cation, with the neutral's Hartree–Fock orbitals and G0W0 levels, in PySCF (5 atoms): 25 s on 4 vCPUs (Intel Xeon)."]}